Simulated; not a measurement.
{"fragment": "COOH", "formula": "CHO2", "face": "Ru(0001)", "about": "Part of a network of reactions for the thermal atomic layer deposition of Ru on itself. The slab was cut from the crystal at rev-vdW-DF2's lattice (a = 2.711, c = 4.276 Å), and is 6.4 Å thick, with its lowest 50% of atoms held. In rev-vdW-DF2's tests of this slab with Cl, CO and an adatom, a finer k-mesh than the energies' moved an energy of adsorption by up to 0.01 eV (0.5%), a wider cell (where the site was the same) by 0.01 eV (0.6%), and more held layers by 0.07 eV (3.3%), where the percentages are of those energies' mean size.", "method": "Plane-wave PAW DFT. rev-vdW-DF2 made the structures and vibrations, from starts that learned potentials proposed, and r²SCAN+rVV10, optB88-vdW and RPBE are single points on those structures. optB88-vdW is close kin to rev-vdW-DF2, so their agreement shows little, and RPBE has no dispersion, so it binds large fragments too weakly. A star marks what is adsorbed. Each fragment is alone in its cell on a clean face, where a film that grows is crowded and rough. Energies are electronic, with no zero-point energy unless they say so. The slab is Ru64, with its lowest 32 atoms held, in a cell of 1.02 nm² by 22.5 Å, with a dipole correction. Its k-mesh is 2×2 shifted for structures and 3×3 shifted for energies, which are extrapolated from a Gaussian smearing of 0.2 eV. Each energy had a search for lower electronic states. rev-vdW-DF2's also tested for a magnet, and the other methods have spin only where it found one. Free molecules and solids were relaxed in rev-vdW-DF2 too, in cells and meshes of their own, and each method has one cutoff for them and the slab. Atoms count as bonded within 1.22 times the sum of their covalent radii plus 0.1 Å, and hollows of different stacking aren't told apart. Wavenumbers are with the slab held still, so by the reduced mass the stretch of a bond to one of its atoms is too low, by up to about half where that atom is much the lighter.", "search": "The learned potential PET-MAD relaxed 48 starts, which were made by docking it at random sites. It then tried 32 changes to the lowest. Another learned potential relaxed 96 more starts. DFT relaxed 3 of the proposed structures.", "known_errors": ["Against 9 binding energies of H, O and small molecules on Ru, Rh and Ir, derived from measurements, the mean absolute error was 0.33 eV (29% of the mean size) in rev-vdW-DF2, 0.49 (43%) in r²SCAN+rVV10, 0.33 (29%) in optB88-vdW and 0.29 (25%) in RPBE. In rev-vdW-DF2, all of them were too strong. RPBE's error is mostly that of NH₃ and two alkanes, which it binds too weakly or not at all. In rev-vdW-DF2, 7 differences between them of over 0.2 eV (0.61 on average) were 25% off, and 100% had the right sign. So rev-vdW-DF2 missed our pass mark (0.2 eV and 25%, with differences under 50% off and 85% right in sign). Trends between faces are barely tested. No measured case had a halogen, a precursor or a large ligand, or was on Mo or a compound.", "A random 75 early fragments were searched again, about three times as hard and from another seed. In rev-vdW-DF2 that found a state over 0.1 eV lower (3% of a mean formation energy) in 6 of them, by at most 0.8 eV. The larger ones among them had had about 50 to 65 starts on PET-MAD, where later ones have 112."], "first_starts_that_became_something_else_on_PET-MAD": {"CO* + OH*": 1}, "formation_energy_eV": {"reaction": "2 H2O(g) + CH4(g) → COOH* + 3.5 H2(g)", "rev-vdW-DF2": 1.01, "r²SCAN+rVV10": 1.11, "optB88-vdW": 0.96, "RPBE": 1.88, "range": "0.92 eV, 74% of their mean size (0.15 eV without RPBE)", "signs": "agree"}, "in_rev-vdW-DF2": {"bonded": "O to 1 Ru; C to 1 Ru", "bonds_to_the_slab_Å": {"O1–Ru(s)": [2.14], "C2–Ru(s)": [2.04]}, "own_bonds_Å": {"O1–C2": 1.27, "C2–O3": 1.34, "O3–H4": 0.98}, "bader_charge_e": -0.39, "bader_charges_e": {"O1": -1.08, "C2": 1.2, "O3": -1.07, "H4": 0.57}, "work_function_eV": {"clean": 5.3, "with_it": 5.36}, "d_band_centre_of_the_bonded_atoms_when_clean_eV": -1.46, "largest_move_of_a_slab_atom_Å": 0.07, "wavenumbers_cm-1": "50 112 152 250 349 463 589 698 1116 1221 1417 3557", "poses_and_their_eV_above_it_on_the_structures_mesh": [["O to 1 Ru; C to 1 Ru", 0.0], ["O to 1 Ru (×2); C to 3 Ru", 0.26]], "structure_Å": "O1 0.00 0.00 2.08; C2 0.62 -1.09 1.94; O3 0.97 -1.70 3.08; H4 1.44 -2.53 2.84; Ru(s) -0.31 0.53 0.03; Ru(s) 1.03 -1.80 0.07"}, "run_times": ["a search for a fragment's poses with the learned potential PET-MAD (68 atoms): 152 s on 16 vCPUs (AMD EPYC).", "relaxations with a learned potential, and not DFT (68 atoms): 8 s on one shared H100.", "rev-vdW-DF2 relaxation of a slab, 4 runs (64 to 68 atoms): 29 to 141 s each on 16 vCPUs (AMD EPYC).", "rev-vdW-DF2 single point on a slab, with a search for lower electronic states, 3 runs (64 to 68 atoms): 16 to 342 s each on 16 vCPUs (AMD EPYC).", "r²SCAN+rVV10 single point on a slab, with a search for lower electronic states, 2 runs (64 to 68 atoms): 116 to 130 s each on 16 vCPUs (AMD EPYC).", "optB88-vdW single point on a slab, with a search for lower electronic states, 2 runs (64 to 68 atoms): 32 to 41 s each on 16 vCPUs (AMD EPYC).", "RPBE single point on a slab, with a search for lower electronic states, 2 runs (64 to 68 atoms): 24 to 29 s each on 16 vCPUs (AMD EPYC).", "rev-vdW-DF2 force constants of an adsorbate by finite differences in the DFT code (68 atoms): 264 s on 16 vCPUs (AMD EPYC)."]}